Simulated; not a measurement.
{"fragment": "Ir(acac)3", "formula": "IrC15H21O6", "covered_by": "B*, 38 in the cell, or 23.6 a nm²", "abbreviations": {"acac": "acetylacetonate, C5H7O2"}, "face": "Ir(111)", "about": "Part of a network of reactions for the thermal atomic layer deposition of Ir on itself. The slab was cut from the crystal at rev-vdW-DF2's lattice (a = 3.859 Å), and is 11.1 Å thick, with its lowest 67% of atoms held. In rev-vdW-DF2's tests of this slab with Cl, CO and an adatom, a finer k-mesh than the energies' moved an energy of adsorption by up to 0.02 eV (1.0%), a wider cell (where the site was the same) by 0.05 eV (2.3%), and more held layers by 0.06 eV (2.9%), where the percentages are of those energies' mean size.", "method": "Plane-wave PAW DFT in our DFT code. rev-vdW-DF2 made the structures and vibrations, from starts that learned potentials proposed, and r²SCAN+rVV10, optB88-vdW and RPBE are single points on those structures. optB88-vdW is close kin to rev-vdW-DF2, so their agreement shows little. RPBE has no dispersion, so it binds large fragments too weakly, to the slab and to each other. A star marks what is adsorbed. Energies are electronic, with no zero-point energy unless they say so. PET-MAD ran with D3 dispersion. The slab is Ir150, with its lowest 100 atoms held, in a cell of 1.61 nm² by 35 Å, with a dipole correction. Its k-mesh is 2×2 shifted for structures and 3×3 shifted for energies, which are extrapolated from a Gaussian smearing of 0.2 eV. Each energy had a search for lower electronic states. rev-vdW-DF2's also tested for a magnet, and the other methods have spin only where it found one. In a bond or a structure the slab's atoms are marked (s) and the layer's (l), and z is from the slab's highest atom under the layer alone. Atoms count as bonded within 1.22 times the sum of their covalent radii plus 0.1 Å, and hollows of different stacking aren't told apart. Wavenumbers are with the slab held still, so by the reduced mass the stretch of a bond to one of its atoms is too low, by up to about half where that atom is much the lighter. The layer is held still too, so the stretch of a heavy atom's bond to one of its light atoms can be several times too low. The layer serves as the surface. Its atoms stay near their places in the lowest arrangement found in which all touch the slab, and none of the slab's moves by over about 1.8 Å. Each energy is taken against that layer alone. Whatever the equation names is added to the whole layer. Whether such a layer would form, or last at a process's temperature, isn't tested here.", "the_layer_alone_in_rev-vdW-DF2": {"copies_by_their_bonds": {"B to 3 Ir": 15, "B to 2 Ir": 12, "B to 1 Ir": 11}, "contacts_of_bonding_length_between_copies": {"B–B": 60}}, "known_errors": ["Against 9 binding energies of H, O and small molecules on Ru, Rh and Ir, derived from measurements, the mean absolute error was 0.33 eV (29% of the mean size) in rev-vdW-DF2, 0.49 (43%) in r²SCAN+rVV10, 0.33 (29%) in optB88-vdW and 0.29 (25%) in RPBE. In rev-vdW-DF2, all of them were too strong. RPBE's error is mostly that of NH₃ and two alkanes, which it binds too weakly or not at all. In rev-vdW-DF2, 7 differences between them of over 0.2 eV (0.61 on average) were 25% off, and 100% had the right sign. So rev-vdW-DF2 missed our pass mark (0.2 eV and 25%, with differences under 50% off and 85% right in sign). Trends between faces are barely tested. No measured case had a halogen, a precursor or a large ligand, or was on Mo or a compound.", "In all 26 whole reactions that were checked against tabulated enthalpies (of metal halides, carbonyls and RuO₄), all four methods put the way from the gaseous precursor to the film too far uphill, by a mean 1.6 to 1.9 eV a molecule (47% to 57% of the mean size). Their spread doesn't show this error, and how it's shared among the steps is unknown.", "That check is of clean faces. Among spectators only two values were checked, water's binding among O on Ru and CO's barrier to burning among O on Rh (with 0.44 of a layer, against the measured 0.5), and the mean absolute error was 0.18 eV (20% of the mean size) in rev-vdW-DF2, 0.33 (37%) in r²SCAN+rVV10, 0.18 (21%) in optB88-vdW and 0.27 (30%) in RPBE. These are too few for a pass.", "A lower arrangement may exist. A fragment that is no step's reactant has seldom had such a start.", "Of 161 random states and tops on covered faces, a search twice as long from another seed found one lower by over 0.1 eV for 29 (18%), by 1.12 eV at most, and only a higher one for 25. It found one for 1 of the 2 that had none.", "In 14 random cases with no spin in the narrower cells, VASP's r²SCAN+rVV10 gave the saddles' heights over their two ends within 0.008 eV of this program's on average (1.0% of their mean size), and 0.04 eV at worst."], "search": "The learned potential PET-MAD relaxed 112 starts, and then 96 changes to the lowest. The starts brought the free molecule down onto the layer, so a lower form may lie behind a barrier. Another learned potential relaxed the lowest again, with more starts. DFT relaxed 4 of the proposed structures.", "reaction": "Ir(acac)3(g) → Ir(acac)3*", "its_energy_eV": {"covered": {"rev-vdW-DF2": -1.7, "r²SCAN+rVV10": -1.91, "optB88-vdW": -1.85, "RPBE": 0.04, "range": "1.95 eV, 142% of their mean size (0.21 eV without RPBE)", "signs": "differ, but only by RPBE's"}, "clean": {"rev-vdW-DF2": -2.22, "r²SCAN+rVV10": -3.06, "optB88-vdW": -2.22, "RPBE": 1.53}}, "rise_from_the_clean_face_eV": {"rev-vdW-DF2": 0.52, "r²SCAN+rVV10": 1.15, "optB88-vdW": 0.37, "RPBE": -1.49, "range": "2.64 eV, 299% of their mean size (0.78 eV without RPBE)", "signs": "differ, but only by RPBE's"}, "in_rev-vdW-DF2": {"bonded": "C to 1 B", "bonded_on_the_clean_face": "C to 1 Ir (×4); O to 1 Ir (×2)", "bonds_to_the_slab_Å": {"C22–B(l)": [1.72]}, "own_bonds_Å": {"C2–C6": 1.5, "Ir1–O7": 2.02, "C6–O7": 1.29, "C6–C8": 1.4, "C8–C10": 1.41, "C10–C11": 1.5, "Ir1–O15": 2.0, "C10–O15": 1.29, "C16–C20": 1.49, "Ir1–O21": 2.01, "C20–O21": 1.26, "C20–C22": 1.48, "C22–C24": 1.47, "C24–C25": 1.49, "Ir1–O29": 2.03, "C24–O29": 1.26, "C30–C34": 1.5, "Ir1–O35": 2.01, "C34–O35": 1.29, "C34–C36": 1.41, "C36–C38": 1.4, "C38–C39": 1.5, "Ir1–O43": 2.0, "C38–O43": 1.29}, "bader_charge_e": 0.11, "bader_charges_e": {"Ir1": 1.59, "C2": 0.03, "C6": 0.72, "O7": -1.06, "C8": -0.05, "C10": 0.73, "C11": 0.03, "O15": -1.05, "C16": 0.0, "C20": 0.83, "O21": -1.06, "C22": -0.38, "C24": 0.81, "C25": 0.0, "O29": -1.07, "C30": 0.01, "C34": 0.73, "O35": -1.05, "C36": -0.05, "C38": 0.71, "C39": 0.03, "O43": -1.05}, "work_function_eV": {"the_layer_alone": 5.33, "with_it": 3.81}, "structure_Å": "Ir1 0.00 0.00 6.22; C2 -3.02 -1.00 9.07; H3 -3.15 -1.87 9.73; H4 -3.90 -0.93 8.41; H5 -2.99 -0.09 9.67; C6 -1.77 -1.10 8.23; O7 -1.57 -0.08 7.47; C8 -0.96 -2.24 8.33; H9 -1.29 -3.01 9.02; C10 0.24 -2.50 7.64; C11 0.97 -3.80 7.87; H12 0.95 -4.38 6.94; H13 2.03 -3.60 8.10; H14 0.52 -4.39 8.67; O15 0.82 -1.73 6.79; C16 -2.12 3.33 4.56; H17 -1.87 3.96 5.43; H18 -1.54 3.71 3.70; H19 -3.18 3.42 4.30; C20 -1.71 1.92 4.83; O21 -0.73 1.77 5.61; C22 -2.42 0.83 4.13; H23 -3.50 1.06 4.08; C24 -2.22 -0.60 4.45; C25 -3.31 -1.55 4.11; H26 -3.92 -1.71 5.02; H27 -2.90 -2.52 3.81; H28 -3.98 -1.17 3.33; O29 -1.19 -1.09 4.98; C30 3.58 0.66 4.00; H31 4.53 1.15 4.25; H32 3.16 1.16 3.11; H33 3.78 -0.38 3.72; C34 2.59 0.70 5.12; O35 1.48 0.10 4.86; C36 2.93 1.36 6.32; H37 3.91 1.83 6.34; C38 2.16 1.47 7.48; C39 2.69 2.20 8.67; H40 3.70 2.60 8.50; H41 2.72 1.53 9.54; H42 2.02 3.03 8.93; O43 0.98 0.98 7.66; B(l) -1.99 0.95 2.47"}, "run_times": ["a search for a fragment's layers with the learned potential PET-MAD (188 atoms): 7,810 s on 16 vCPUs (Intel Xeon).", "anneals by molecular dynamics, and relaxations with a learned potential, and not DFT (188 atoms): 107 s on one shared H100.", "relaxations with a learned potential, and not DFT, 2 runs (188 to 231 atoms): 2 to 61 s each on one shared H100.", "rev-vdW-DF2 relaxation of a slab in our DFT code, 5 runs (188 atoms): 295 to 490 s each on 16 vCPUs (AMD EPYC, Intel Xeon).", "a run of our DFT code that needed more memory, 2 runs (188 atoms): 240 to 310 s each on 16 vCPUs (AMD EPYC).", "rev-vdW-DF2 single point on a slab in our DFT code, with a search for lower electronic states, 2 runs (188 atoms): 1,491 to 2,193 s each on 32 vCPUs (Intel Xeon).", "a search for a fragment's poses with the learned potential PET-MAD (231 atoms): 5,893 s on 16 vCPUs (Intel Xeon).", "rev-vdW-DF2 relaxation of a slab in our DFT code, 4 runs (231 atoms): 932 to 4,258 s each on 32 vCPUs (Intel Xeon).", "r²SCAN+rVV10 single point on a slab in our DFT code, with a search for lower electronic states (188 atoms): 1,121 s on 16 vCPUs (AMD EPYC).", "optB88-vdW single point on a slab in our DFT code, with a search for lower electronic states (188 atoms): 589 s on 16 vCPUs (Intel Xeon).", "RPBE single point on a slab in our DFT code, with a search for lower electronic states (188 atoms): 514 s on 16 vCPUs (Intel Xeon).", "rev-vdW-DF2 single point on a slab in our DFT code, with a search for lower electronic states (188 atoms): 140 s on 16 vCPUs (AMD EPYC).", "a run of our DFT code that needed more memory (231 atoms): 1,387 s on 32 vCPUs (AMD EPYC).", "rev-vdW-DF2 single point on a slab in our DFT code, with a search for lower electronic states (231 atoms): 1,880 s on 60 vCPUs (Intel Xeon).", "rev-vdW-DF2 force constants of an adsorbate by finite differences in our DFT code, 8 runs (231 atoms): 2,105 to 3,670 s each on 16 vCPUs (AMD EPYC, Intel Xeon).", "r²SCAN+rVV10 single point on a slab in our DFT code, with a search for lower electronic states (231 atoms): 655 s on 32 vCPUs (AMD EPYC).", "optB88-vdW single point on a slab in our DFT code, with a search for lower electronic states (231 atoms): 738 s on 32 vCPUs (Intel Xeon).", "RPBE single point on a slab in our DFT code, with a search for lower electronic states (231 atoms): 271 s on 32 vCPUs (Intel Xeon)."]}